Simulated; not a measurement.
{"formula": "Ca3PtBi2", "space_group": "Pnma", "property": "plasma frequency and Fermi velocity", "method": {"name": "r²SCAN+rVV10", "program": "The DFT code and BoltzTraP2 26.3.1", "known_error": "In our tests on 28 metals, its plasma frequencies missed the measured ones by 13% in the median and were mostly too high, most of all in the magnets Fe and FeSn, at 1.7 and 2.6 times the measured."}, "notes": ["BoltzTraP2 interpolated the bands from 396 irreducible k-points. The sums over the Fermi surface are at 300 K, without spin–orbit coupling. The plasma frequency is Drude's, unscreened. All electrons are taken to have one mean free path λ, which isn't calculated. Correlations that make electrons heavier are left out."], "caution": "Some of these results are doubtful; see the notes after them.", "structure": {"cell": {"a": 12.503, "b": 4.626, "c": 11.874}, "sites": [["Ca", "4c", 0.0546, 0.25, 0.1235], ["Ca", "4c", 0.238, 0.25, 0.7977], ["Ca", "4c", 0.3834, 0.25, 0.0457], ["Pt", "4c", 0.1214, 0.25, 0.3666], ["Bi", "4c", -0.0003, 0.25, 0.6971], ["Bi", "4c", 0.3066, 0.25, 0.5008]], "relaxed_in": "r²SCAN+rVV10", "starting_structure": "a calculated one from the Alexandria database"}, "values": {"plasma_frequency_eV": 0.35, "rms_fermi_velocity_1e5_m_per_s": 2.33, "resistivity_times_mean_free_path_1e-16_ohm_m2": null, "lowest_plasma_frequency_eV": 0.26, "highest_plasma_frequency_eV": 0.49, "resistivity_times_mean_free_path_along_best_axis_1e-16_ohm_m2": 533, "resistivity_times_mean_free_path_along_worst_axis_1e-16_ohm_m2": null}, "ground_state": {"method": "r²SCAN+rVV10", "program": "dft", "energy_above_hull_meV_per_atom": 25, "magnetic_order": "none"}, "notes_on_the_results": {"notes": ["The plasma frequency is 0.49 eV along b, 0.27 along a and 0.26 along c, with a root mean square of 0.35. On their own k-mesh, these sums have 0.025 states per eV and atom at the Fermi level.", "The resistivity times λ is 533 × 10⁻¹⁶ Ω m² along b, 1700 along a and 2100 along c, with a harmonic mean of 1000. A product of over 999 isn't given as a value, since it is only rough, and the k-mesh's noise can make it far too low.", "In this method it has few carriers, whose number rests on a slight overlap of the bands, so these figures are only rough.", "The remaining notes are on the crystal's structure and ground state.", "The ground state's bands, in r²SCAN+rVV10, touch or overlap only slightly, and that functional can close a real gap."]}, "run_times": {"this_property": ["r²SCAN+rVV10 single point with band energies, 7 runs (24 atoms, 84 k-points): from 20 s (bands at 28 k-points) to 3.1 min (bands at 320 k-points) on 16 vCPUs, summing to 11 min.", "BoltzTraP2, band interpolation and Boltzmann transport, 4 runs (24 atoms, 8 bands): from 2 s (28 irreducible k-points) to 3 s (396 irreducible k-points) on 4 vCPUs (Intel Xeon), summing to 9 s.", "Together these used 2.9 vCPU-hours."]}}